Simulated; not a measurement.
{"title": "Oxidant's insertion, on α-cristobalite SiO₂(101) with 4.9 single silanols per nm²: first AlMe₃ monomer binds at O–H and loses Me as CH₄; and in this step H₂O₂ puts one oxygen into the grafted atom's bond to Me", "sort": "oxidant's insertion", "process": "Steps of this sort occur in a co-reactant's half-cycle of atomic layer deposition. These molecules and this surface are one of many combinations that were calculated for comparison, and need not be a working process.", "equation": "O–AlMe₂* + H₂O₂ → O–AlMe(OMe)* + H₂O", "notation": "A star marks what is bound to the surface. The atoms before a grafted atom count the surface's hydrogens that its ligands have taken, and it may be bonded to more. Me is methyl.", "surface": "α-cristobalite SiO₂(101) with 4.9 single silanols per nm², carrying the product of O–H* + AlMe₃ → O–AlMe₂* + CH₄. Its Al atom is bonded to one O and one OH of the face's own", "molecules": ["AlMe₃, trimethylaluminium (TMA)", "H₂O₂, hydrogen peroxide"], "series": [{"series": "on several surfaces: first AlMe₃ monomer binds at X–H and loses Me as CH₄; and in this step H₂O₂ puts one oxygen into the grafted atom's bond to Me", "what_changes": "the surface", "here": "α-cristobalite SiO₂(101) with 4.9 single silanols per nm²"}, {"series": "on α-cristobalite SiO₂(101) with 4.9 single silanols per nm²: first MMe₃ binds at O–H and loses Me as CH₄; and in this step H₂O₂ puts one oxygen into the grafted atom's bond to Me", "what_changes": "the central atom M", "here": "Al"}, {"series": "on α-cristobalite SiO₂(101) with 4.9 single silanols per nm²: first AlL₃ binds at O–H and loses L as HL; and in this step H₂O₂ puts one oxygen into the grafted atom's bond to L", "what_changes": "the ligand L", "here": "Me"}, {"series": "on α-cristobalite SiO₂(101) with 4.9 single silanols per nm²: first a precursor of Al binds at O–H and loses Me as CH₄; and in this step H₂O₂ puts one oxygen into the grafted atom's bond to Me", "what_changes": "the rest of the precursor", "here": "AlMe₃ monomer"}, {"series": "on α-cristobalite SiO₂(101) with 4.9 single silanols per nm²: first AlMe₃ monomer binds at O–H and loses Me as CH₄; and in this step a molecule puts one oxygen into the grafted atom's bond to Me", "what_changes": "the molecule", "here": "H₂O₂"}], "method": {"slab": "The slab was cut from the bulk crystal, with two sheets of tetrahedra. Its lowest layers are held at the bulk's places, and their cut bonds are capped with H. Its top was annealed with the learned potential PET-MAD-S 1.6, and r²SCAN+rVV10 then chose among several forms. The cell has r²SCAN+rVV10's own lattice constants. For this record DFT relaxed all but the 40 held atoms of the slab's 120 (AlSi₃₂C₂H₂₁O₆₄), in a periodic cell of 12.86 by 12.86 Å at 99° (1.63 nm²) that is 25 Å high. Any DFT that went into making the slab beforehand, as for its lattice constants, was done in our DFT code, another plane-wave PAW code.", "dft": "Plane-wave PAW DFT in VASP 6.6.1, with a cutoff of 500 eV, the Γ point alone, Gaussian smearing of 0.01 eV and a dipole correction. Each gas is one molecule in a box, at the same cutoff. The PAW datasets are VASP's Al, C_GW_new, H_GW, O_GW_new and Si, whose projectors are applied in real space on slabs. Structures were converged on r²SCAN+rVV10's own forces, to 0.03 eV/Å unless a doubt says otherwise, by our optimiser, in which a learned potential only chooses the next point. Each energy is then a single point from a fresh start, with its total moment held at a whole number. Where a closed shell on a slab had orbitals that polarise easily, or a narrow gap, a start with opposed moments was tried too, and a triplet if that won, if the gap was narrow or, in r²SCAN+rVV10, if one atom had filled and empty levels close together. A molecule with a small gap was tried at other total moments. Other methods began from r²SCAN+rVV10's moments, and on a slab kept an open shell's total. The lowest state is given, and that search can miss a lower one. The values in HSE06-D3(BJ), rev-vdW-DF2 and RPBE are such single points on r²SCAN+rVV10's structures, and not those methods' own minima or saddles. RPBE has no dispersion term, so can put a state that dispersion binds, as it does a large adsorbed molecule, far too high. Short launches in RPBE start each run, seed its spins, and print the charges of r²SCAN+rVV10's orbitals, which they then hold still. Their energies and forces, of which VASP can warn, aren't used.", "search": "Paths were searched with the potential PET-MAD (PET-MAD-S 1.6, learned from r²SCAN without spin), with D3(BJ) added. From 2 choices of reacting atoms it relaxed 224 poses with the bonds half made, tried to climb from 32 of them to saddles, and drove the bonds from 20 other starts, and found 5 paths, repeats included. A second learned potential made 180 further searches for saddles and relaxed 200 poses of the adsorbed gas. The path that is given began as the second potential's proposal. 4 of the lowest paths were then tried in DFT. The record gives one that runs downhill from the gas if there is one, and otherwise the lowest, preferring those without side reactions. Each saddle has a negative curvature in DFT, and was followed down on both sides. A lower path, or another reaction altogether, may exist. Any barrier between the gas and the path's start wasn't searched for in DFT.", "clusters": "A value “on a cluster” is the slab's in HSE06-D3(BJ), plus the named method's less HSE06-D3(BJ)'s on C2H13AlO4Si, which is cut from each structure around the reacting atoms, with H on its 4 cut bonds. A gas is its own cluster. Those runs are PySCF's, all-electron and scalar-relativistic (X2C), with density fitting and no counterpoise correction. The functionals are in x2c-TZVPPall with added diffuse functions, and the VV10 and rVV10 terms are evaluated on densities that were converged without them. CCSD(T) is on restricted Hartree–Fock orbitals in x2c-TZVPPall, with a frozen core, and without the empty natural orbitals that MP2 and HSE06 hardly fill. MP2 adds those orbitals and the step to x2c-QZVPPall with diffuse functions, without extrapolating. Whatever the cluster leaves out, such as most of a molecule's binding by dispersion, stays the hybrid's. As a test of the cut, the change from r²SCAN+rVV10 to HSE06-D3(BJ) in the reaction energy differs by 0.01 eV between cluster and slab, or 0% of that value. In six other cases, ωB97M-V's values on a cluster lay a mean 0.07 eV (6%) from its values on the whole slab in our DFT code, mostly binding more, and 0.19 eV (25%) for one adsorption.", "zero_point_terms": "They are harmonic, from the vibrations of 16 atoms at and around the reacting bonds, with all the others held. Each is for r²SCAN+rVV10's own states, and needn't suit a method whose value is between others. DFT's are from central differences of 0.03 Å, which soften the turning of an X–H, so that a free H₂'s or HF's reads up to about 200i cm⁻¹. "}, "known_errors": ["This sort of step hasn't been checked against measurements. Where 17 of our saddles' energies from the gas were set against experiments, mostly for small molecules on silicon and metals, r²SCAN+rVV10 was off by 0.38 eV on average (70% of their mean size), and too low in 16. On the same structures the error was 0.30 eV (55%) in rev-vdW-DF2, 0.28 eV (51%) in RPBE. These checks, and any counts of repeated searches, are from calculations in our DFT code, another code. On our DFT code's structures for 81 cases, VASP's barriers and energies differed from that code's by a mean 0.016 eV in r²SCAN+rVV10 (1.4% of their mean size), by 0.009 eV or less in HSE06-D3(BJ) and RPBE (under 1%), and by 0.031 eV in rev-vdW-DF2 (3%). In the 38 quickest of 64 cases that were repeated whole, r²SCAN+rVV10's values differed by a median 0.013 eV (1%). But three of those searches ended with another path or site, and had values up to fourfold, or 1.5 eV, apart.", "In 97 random steps of this kind, searched with one potential, a second search with twice the tries found a path more than 0.1 eV lower, or one with no barrier, in 16, where barriers averaged 0.9 eV. Three slower ones hadn't ended, and neither search can find a mechanism that wasn't among its routes.", "In our DFT code, a finer k-mesh moved barriers and reaction energies by under 0.01 eV on average (under 1%), and by 0.17 eV at most.", "Energies are electronic ones, extrapolated to no smearing, with no zero-point, thermal or entropy terms and no spin–orbit coupling. They hold for this slab and coverage, and the slab's size wasn't varied for this case."], "reacting_bonds": {"site_and_mechanism": "with the oxygen entering the bond", "bonds_to_form": ["Al112–O121", "C113–O121", "H123–O122"], "bonds_to_break": ["Al112–C113", "O121–O122", "O121–H123"]}, "outcome": "Two saddles were found on the path. The path's largest rise is from intermediate 1 to saddle 2.", "values": [{"quantity": "barrier", "definition": "The energy of saddle 1 less that of the adsorbed complex. The path itself starts 0.33 eV above the latter, and no barrier between those two was calculated. The barrier leaves out saddle 2, since the gas's O–O bond has already parted in intermediate 1, which lies 5.1 eV below the reactants in r²SCAN+rVV10.", "eV": {"r²SCAN+rVV10": 0.68, "CCSD(T) on a cluster": null, "HSE06-D3(BJ)": 1.02, "rev-vdW-DF2": 0.44, "RPBE": 0.18, "ωB97M-V on a cluster": null}, "agreement": "The slab's 3 methods with dispersion span 0.58 eV, or 85% of r²SCAN+rVV10's value.", "zero_point_term_to_add_eV": {"r²SCAN+rVV10": -0.1}}, {"quantity": "saddle's energy from the gas", "definition": "The energy of saddle 1 less that of the reactants apart. It's negative where the saddle lies below the gas's level.", "eV": {"r²SCAN+rVV10": -0.22, "CCSD(T) on a cluster": null, "HSE06-D3(BJ)": 0.23, "rev-vdW-DF2": -0.37, "RPBE": -0.15, "ωB97M-V on a cluster": null}, "agreement": "The slab's 3 methods with dispersion disagree on the sign, and span 0.60 eV, or 273% of r²SCAN+rVV10's value. RPBE, without dispersion, has the same sign as r²SCAN+rVV10.", "zero_point_term_to_add_eV": {"r²SCAN+rVV10": -0.04}}, {"quantity": "reverse barrier, out of an earlier well", "definition": "The energy of saddle 1 less that of intermediate 1. It's the largest such rise on the way back from the path's end. Intermediate 1 comes before the step's own change is complete, and from the path's end back to it the largest rise is only 0.88 eV in r²SCAN+rVV10.", "eV": {"r²SCAN+rVV10": 4.9, "CCSD(T) on a cluster": null, "HSE06-D3(BJ)": 5.27, "rev-vdW-DF2": 4.54, "RPBE": 4.35, "ωB97M-V on a cluster": null}, "agreement": "The slab's 3 methods with dispersion span 0.73 eV, or 15% of r²SCAN+rVV10's value.", "zero_point_term_to_add_eV": {"r²SCAN+rVV10": -0.18}}, {"quantity": "largest rise"}, {"quantity": "adsorption energy", "definition": "The energy of the adsorbed complex less that of the reactants apart. It's negative where the gas binds, before it reacts. Only places near the reacting sites were searched.", "eV": {"r²SCAN+rVV10": -0.9, "CCSD(T) on a cluster": -0.78, "HSE06-D3(BJ)": -0.79, "rev-vdW-DF2": -0.82, "RPBE": -0.33, "ωB97M-V on a cluster": -0.77}, "agreement": "The slab's 3 methods with dispersion agree on the sign, and span 0.11 eV, or 12% of r²SCAN+rVV10's value. RPBE, without dispersion, has the same sign as r²SCAN+rVV10.", "zero_point_term_to_add_eV": {"r²SCAN+rVV10": 0.05}}, {"quantity": "reaction energy", "definition": "The energy of the products apart less that of the reactants apart. It's negative where the step releases energy. The surface after was relaxed from this path's end, and may not be in its lowest form.", "eV": {"r²SCAN+rVV10": -4.29, "CCSD(T) on a cluster": -4.38, "HSE06-D3(BJ)": -4.24, "rev-vdW-DF2": -4.17, "RPBE": -3.93, "ωB97M-V on a cluster": -4.3}, "agreement": "The slab's 3 methods with dispersion agree on the sign, and span 0.12 eV, or 3% of r²SCAN+rVV10's value. RPBE, without dispersion, has the same sign as r²SCAN+rVV10.", "zero_point_term_to_add_eV": {"r²SCAN+rVV10": 0.02}}, {"quantity": "reaction energy before anything leaves", "definition": "The energy of the path's end less that of the reactants apart.", "eV": {"r²SCAN+rVV10": -4.91, "CCSD(T) on a cluster": -4.95, "HSE06-D3(BJ)": -4.84, "rev-vdW-DF2": -4.73, "RPBE": -4.36, "ωB97M-V on a cluster": -4.89}, "agreement": "The slab's 3 methods with dispersion agree on the sign, and span 0.18 eV, or 4% of r²SCAN+rVV10's value. RPBE, without dispersion, has the same sign as r²SCAN+rVV10.", "zero_point_term_to_add_eV": {"r²SCAN+rVV10": 0.12}}, {"quantity": "desorption energy of what leaves", "definition": "The energy of the products apart less that of the path's end. It includes the surface's relaxation afterwards, and no barrier to it was searched for.", "eV": {"r²SCAN+rVV10": 0.62, "CCSD(T) on a cluster": 0.57, "HSE06-D3(BJ)": 0.6, "rev-vdW-DF2": 0.56, "RPBE": 0.43, "ωB97M-V on a cluster": 0.59}, "agreement": "The slab's 3 methods with dispersion agree on the sign, and span 0.06 eV, or 10% of r²SCAN+rVV10's value. RPBE, without dispersion, has the same sign as r²SCAN+rVV10.", "zero_point_term_to_add_eV": {"r²SCAN+rVV10": -0.1}}], "rate_constants": {"about": "log₁₀ of rates in s⁻¹ over one saddle at one site, by harmonic transition-state theory. Each takes its method's energies, and r²SCAN+rVV10's quantum vibrations of the atoms that the zero-point terms cover, with those under 50 cm⁻¹ raised to that. The spread is that of the methods with dispersion. It isn't the whole error, since tunnelling, other paths, anharmonic motion and the other atoms' entropy are left out. None is given where a barrier is too low for the theory, or from a molecule that the method binds by under 3kT. They haven't been checked against measurements, and aren't rates of growth or etching.", "tables": [{"of": "From the gas over saddle 1. It's for a free site and an ideal gas at 1 Torr, and holds while adsorbed molecules mostly desorb again. None is given where they would mostly fill the site.", "rates": [{"celsius": 100, "log10_per_second": {"r²SCAN+rVV10": null, "HSE06-D3(BJ)": 0.2, "rev-vdW-DF2": null, "RPBE": null}}, {"celsius": 200, "log10_per_second": {"r²SCAN+rVV10": null, "HSE06-D3(BJ)": 0.9, "rev-vdW-DF2": null, "RPBE": null}}, {"celsius": 300, "log10_per_second": {"r²SCAN+rVV10": null, "HSE06-D3(BJ)": 1.4, "rev-vdW-DF2": null, "RPBE": 4.8}}, {"celsius": 400, "log10_per_second": {"r²SCAN+rVV10": null, "HSE06-D3(BJ)": 1.8, "rev-vdW-DF2": null, "RPBE": 4.7}}]}, {"of": "From the adsorbed complex over saddle 1. The molecule can desorb instead, so this doesn't rank gases by how readily they react. Another stretch of the step rises by more than this barrier, so the whole step can be slower.", "rates": [{"celsius": 100, "log10_per_second": {"r²SCAN+rVV10": 5.7, "HSE06-D3(BJ)": 1.1, "rev-vdW-DF2": 8.9, "RPBE": null}, "spread_in_decades": 7.8}, {"celsius": 200, "log10_per_second": {"r²SCAN+rVV10": 7.6, "HSE06-D3(BJ)": 3.9, "rev-vdW-DF2": 10.1, "RPBE": null}, "spread_in_decades": 6.2}, {"celsius": 300, "log10_per_second": {"r²SCAN+rVV10": 8.8, "HSE06-D3(BJ)": 5.7, "rev-vdW-DF2": 10.8, "RPBE": null}, "spread_in_decades": 5.1}, {"celsius": 400, "log10_per_second": {"r²SCAN+rVV10": 9.6, "HSE06-D3(BJ)": 7.0, "rev-vdW-DF2": 11.4, "RPBE": null}, "spread_in_decades": 4.4}]}, {"of": "Backwards from intermediate 1 over saddle 1.", "rates": [{"celsius": 100, "log10_per_second": {"r²SCAN+rVV10": -50.5, "HSE06-D3(BJ)": -55.5, "rev-vdW-DF2": -45.7, "RPBE": -43.2}, "spread_in_decades": 9.8}, {"celsius": 200, "log10_per_second": {"r²SCAN+rVV10": -36.9, "HSE06-D3(BJ)": -40.8, "rev-vdW-DF2": -33.1, "RPBE": -31.1}, "spread_in_decades": 7.7}, {"celsius": 300, "log10_per_second": {"r²SCAN+rVV10": -28.0, "HSE06-D3(BJ)": -31.3, "rev-vdW-DF2": -24.8, "RPBE": -23.2}, "spread_in_decades": 6.5}, {"celsius": 400, "log10_per_second": {"r²SCAN+rVV10": -21.7, "HSE06-D3(BJ)": -24.5, "rev-vdW-DF2": -19.0, "RPBE": -17.6}, "spread_in_decades": 5.5}]}]}, "notes": ["A separate search over sites and conformers found no product of this equation alone that lies more than 0.05 eV below this path's.", "CCSD(T) on a cluster gave no energy for saddle 1. A closed shell or a doublet on the cluster can't stand for the slab's spin.", "ωB97M-V on a cluster gave no energy for saddle 1. A closed shell or a doublet on the cluster can't stand for the slab's spin.", "HSE06-D3(BJ)'s exact exchange is on VASP's coarser grid (PRECFOCK = Fast). "], "states": {"about": "All of these are r²SCAN+rVV10's, unless a key names another method. An atom's number is its place in the cell, and a bonded neighbour is any atom within about 1.3 times the sum of the covalent radii, which at a saddle can be a mere contact. Energies count from the surface before the step, with any arriving gas far away. An imaginary wavenumber is from DFT's curvature along a direction that the optimiser's model gave, so its size is roughly a lower limit. Stiff vibrations are the harmonic ones above 1300 cm⁻¹, of the atoms around the reacting bonds alone. An atom's moment is that within its Voronoi cell. A slab's gap and edges are those of the whole thin slab at its k-points, surface states and underside included, so they aren't the material's own. Where a molecule has no bound empty level, its LUMO is a state of its box. The dipole is the whole cell's, and is positive where its positive end is on top. Bader's charges are from VASP's smooth valence density, in basins that critic2 found, and in tests lay up to 0.23 e from those of our DFT code (about 6% of Si's, and 10% of H's). ", "in_order": [{"state": "the surface before the step", "is": "a minimum", "lengths_Å": {"Al112–C113": 1.96}, "bonded_neighbours_Å": {"Al112": "O98 1.75, O105 1.99, C113 1.96, C117 1.96", "C113": "H114 1.10, H115 1.10, H116 1.10, Al112 1.96"}, "bader_charges_e": {"Al112": 2.37, "C113": -0.65}, "gap_eV": {"r²SCAN+rVV10": 5.11, "HSE06-D3(BJ)": 5.93}, "band_edges_from_the_vacuum_eV": {"r²SCAN+rVV10": {"highest_filled": -6.67, "lowest_empty": -1.56}, "HSE06-D3(BJ)": {"highest_filled": -7.3, "lowest_empty": -1.37}}, "dipole_e_Å": -0.08}, {"state": "the arriving gas", "is": "a molecule of H₂O₂", "lengths_Å": {"H123–O122": 1.88, "O121–O122": 1.45, "O121–H123": 0.97}, "stiff_vibrations_per_cm": [1327, 1430, 3727, 3729], "bonded_neighbours_Å": {"O121": "H123 0.97, O122 1.45", "O122": "H124 0.97, O121 1.45", "H123": "O121 0.97"}, "bader_charges_e": {"O121": -0.61, "O122": -0.62, "H123": 0.61}, "homo_lumo_gap_eV": {"r²SCAN+rVV10": 5.93, "HSE06-D3(BJ)": 7.35}}, {"state": "the adsorbed complex", "is": "a minimum off the path, the lowest that was found with the gas whole, which may lie at another site", "energy_eV": -0.9, "lengths_Å": {"H123–O122": 1.89, "O121–O122": 1.45, "O121–H123": 0.97, "O122–H102": 1.58, "H124–O107": 1.95}, "bonded_neighbours_Å": {"H102": "O105 1.02", "O107": "H110 0.97, Si83 1.63", "O121": "H123 0.97, O122 1.45", "O122": "H124 0.98, O121 1.45", "H123": "O121 0.97", "H124": "O122 0.98"}, "bader_charges_e": {"H102": 0.69, "O107": -1.48, "O121": -0.6, "O122": -0.68, "H123": 0.63, "H124": 0.68, "sum over the atoms from the gas": 0.03}, "gap_eV": {"r²SCAN+rVV10": 4.79, "HSE06-D3(BJ)": 5.8}, "dipole_e_Å": 0.14}, {"state": "the path's start", "is": "a minimum", "energy_eV": -0.57, "lengths_Å": {"Al112–O121": 1.97, "C113–O121": 2.96, "H123–O122": 1.97, "Al112–C113": 1.96, "O121–O122": 1.46, "O121–H123": 1.0}, "other_bonds_since_the_reactants": "O105–Al112 parted"}, {"state": "saddle 1", "is": "a saddle", "energy_eV": -0.22, "lengths_Å": {"Al112–O121": 1.81, "C113–O121": 2.44, "H123–O122": 2.13, "Al112–C113": 2.07, "O121–O122": 1.78, "O121–H123": 1.0}, "angles_deg": {"C113–Al112–O121": 78, "O122–O121–Al112": 115, "H123–O121–Al112": 112, "Al112–C113–O121": 46, "O122–O121–C113": 171, "H123–O121–C113": 90, "O121–O122–H123": 28, "O121–H123–O122": 56}, "imaginary_wavenumber_per_cm": 400, "bonded_neighbours_Å": {"Al112": "O98 1.71, O121 1.81, C117 1.94, C113 2.07", "C113": "H116 1.09, H115 1.09, H114 1.10, Al112 2.07", "O121": "H123 1.00, Al112 1.81", "O122": "H124 0.97", "H123": "O121 1.00"}, "bader_charges_e": {"Al112": 2.38, "C113": -0.52, "O121": -0.98, "O122": -0.81, "H123": 0.71}, "moments_muB": {"cell": 0.0, "O122": 0.25, "C113": -0.2}, "gap_eV": {"r²SCAN+rVV10": 1.9, "HSE06-D3(BJ)": 2.72}, "dipole_e_Å": 0.39, "other_bonds_since_the_reactants": "O105–Al112 parted"}, {"state": "intermediate 1", "is": "a minimum", "energy_eV": -5.12, "lengths_Å": {"Al112–O121": 1.88, "C113–O121": 1.45, "H123–O122": 2.9, "Al112–C113": 2.93, "O121–O122": 2.78, "O121–H123": 1.0}, "bonded_neighbours_Å": {"Al112": "O98 1.73, O122 1.77, O121 1.88, C117 1.94", "C113": "H115 1.09, H116 1.09, H114 1.09, O121 1.45", "O121": "H123 1.00, C113 1.45, Al112 1.88", "O122": "H124 0.96, Al112 1.77", "H123": "O121 1.00"}, "bader_charges_e": {"Al112": 2.42, "C113": 0.45, "O121": -1.33, "O122": -1.42, "H123": 0.7}, "gap_eV": {"r²SCAN+rVV10": 5.57, "HSE06-D3(BJ)": 6.4}, "dipole_e_Å": 0.34, "other_bonds_since_the_reactants": "Al112–O122 formed, and O105–Al112 parted"}, {"state": "saddle 2", "is": "a saddle", "energy_eV": -4.03, "lengths_Å": {"Al112–O121": 1.78, "C113–O121": 1.43, "H123–O122": 1.12, "Al112–C113": 2.9, "O121–O122": 2.31, "O121–H123": 1.37}, "angles_deg": {"C113–Al112–O121": 23, "O122–O121–Al112": 56, "H123–O121–Al112": 75, "Al112–C113–O121": 29, "O122–O121–C113": 138, "H123–O121–C113": 127, "O121–O122–H123": 24, "O121–H123–O122": 136}, "imaginary_wavenumber_per_cm": 503, "bonded_neighbours_Å": {"Al112": "O98 1.71, O121 1.78, O122 1.97, C117 1.93, H123 1.96", "C113": "H116 1.09, H114 1.09, H115 1.09, O121 1.43", "O121": "C113 1.43, Al112 1.78", "O122": "H124 0.97, H123 1.12, Al112 1.97", "H123": "O122 1.12, Al112 1.96"}, "bader_charges_e": {"Al112": 2.41, "C113": 0.49, "O121": -1.33, "O122": -1.39, "H123": 0.64}, "gap_eV": {"r²SCAN+rVV10": 5.75, "HSE06-D3(BJ)": 6.52}, "dipole_e_Å": 0.38, "other_bonds_since_the_reactants": "Al112–O122 formed, and O105–Al112 parted"}, {"state": "the path's end", "is": "a minimum", "energy_eV": -4.91, "lengths_Å": {"Al112–O121": 1.75, "C113–O121": 1.42, "H123–O122": 1.0, "Al112–C113": 2.82, "O121–O122": 2.8, "O121–H123": 2.94}, "bonded_neighbours_Å": {"Al112": "O98 1.72, O121 1.75, O122 1.91, C117 1.94", "C113": "H116 1.09, H115 1.10, H114 1.10, O121 1.42", "O121": "C113 1.42, Al112 1.75", "O122": "H124 0.97, H123 1.00, Al112 1.91", "H123": "O122 1.00"}, "bader_charges_e": {"Al112": 2.43, "C113": 0.51, "O121": -1.36, "O122": -1.42, "H123": 0.7}, "gap_eV": {"r²SCAN+rVV10": 5.45, "HSE06-D3(BJ)": 6.31}, "dipole_e_Å": 0.14, "other_bonds_since_the_reactants": "Al112–O122 formed, and O105–Al112 parted"}, {"state": "the surface after the step", "is": "a minimum", "lengths_Å": {"Al112–O121": 1.74, "C113–O121": 1.42, "Al112–C113": 2.83}, "bonded_neighbours_Å": {"Al112": "O98 1.73, O121 1.74, O105 1.97, C117 1.94", "C113": "H116 1.09, H115 1.10, H114 1.10, O121 1.42", "O121": "C113 1.42, Al112 1.74"}, "bader_charges_e": {"Al112": 2.42, "C113": 0.55, "O121": -1.37}, "gap_eV": {"r²SCAN+rVV10": 5.3, "HSE06-D3(BJ)": 6.25}, "band_edges_from_the_vacuum_eV": {"r²SCAN+rVV10": {"highest_filled": -6.85, "lowest_empty": -1.55}, "HSE06-D3(BJ)": {"highest_filled": -7.61, "lowest_empty": -1.36}}, "dipole_e_Å": -0.03}, {"state": "the leaving gas", "is": "a molecule of H₂O", "lengths_Å": {"H123–O122": 0.96}, "stiff_vibrations_per_cm": [1631, 3777, 3881], "bonded_neighbours_Å": {"O122": "H123 0.96, H124 0.96", "H123": "O122 0.96"}, "bader_charges_e": {"O122": -1.23, "H123": 0.61}, "homo_lumo_gap_eV": {"r²SCAN+rVV10": 7.2, "HSE06-D3(BJ)": 7.95}}]}, "structures": {"about": "Positions in Å of the reacting groups and the atoms that hold them, with the vacuum along +z. The slab is periodic in its plane, so two bonded atoms may be printed a cell apart. The minima and saddles are r²SCAN+rVV10's.", "the path's start": "O98 1.31 11.27 13.85; Al112 1.28 11.69 15.52; C113 2.70 12.90 16.13; H114 3.43 12.34 16.72; H115 2.34 13.71 16.78; H116 3.29 13.34 15.31; C117 0.48 10.32 16.68; O121 -0.21 12.98 15.60; O122 -1.50 12.33 15.36; H123 -0.15 13.68 14.89; H124 -1.37 11.54 15.91", "saddle 1": "O98 1.25 11.20 13.89; Al112 1.12 11.41 15.58; C113 2.68 12.57 16.29; H114 3.42 11.84 15.93; H115 2.64 12.63 17.38; H116 2.88 13.53 15.82; C117 0.63 9.92 16.72; O121 0.30 12.98 15.94; O122 -1.46 12.98 15.65; H123 0.52 13.69 15.28; H124 -1.67 13.21 16.56", "saddle 2": "O98 1.11 11.22 13.83; Al112 0.39 11.03 15.37; C113 2.49 12.68 16.48; H114 2.79 12.84 15.44; H115 3.21 12.02 16.97; H116 2.47 13.65 16.99; C117 -0.41 9.33 15.85; O121 1.18 12.10 16.55; O122 -0.93 12.46 15.68; H123 -0.02 12.71 16.29; H124 -1.64 12.20 16.28", "the path's end": "O98 1.18 11.13 13.85; Al112 0.59 11.51 15.42; C113 2.11 13.43 16.82; H114 3.12 13.20 16.47; H115 1.92 12.87 17.74; H116 2.05 14.50 17.05; C117 0.68 10.14 16.79; O121 1.14 13.12 15.83; O122 -1.26 11.86 15.13; H123 -1.56 12.73 14.73; H124 -1.81 11.16 14.74"}, "run_times": ["search for the lowest product with the learned potential PET-MAD and D3(BJ), 2 runs (124 to 125 atoms): 875 to 918 s each on 16 vCPUs (AMD EPYC).", "first guesses at the step's saddles with the learned potential PET-MAD and D3(BJ), 2 runs (124 to 125 atoms): 530 to 595 s each on 16 vCPUs (AMD EPYC).", "relaxations with a learned potential, and not DFT, 3 runs (120 to 124 atoms): 48 to 61 s each on one shared H100.", "checks of the proposed structures with the learned potential PET-MAD and D3(BJ), 3 runs (124 to 125 atoms): 47 to 527 s each on 8 vCPUs (AMD EPYC).", "search for the step's paths with the learned potential PET-MAD and D3(BJ) (124 atoms): 12,954 s on 16 vCPUs (AMD EPYC).", "searches for saddles and their ends with a learned potential, and not DFT, 3 runs (124 atoms): 55 to 588 s each on one shared H100.", "single points of a molecule or a capped cluster in HSE06-D3(BJ), ωB97M-V, r²SCAN+rVV10, in a triple-zeta basis, in PySCF, 8 runs (3 to 21 atoms): 11 to 171 s each on 8 vCPUs (AMD EPYC, Intel Xeon).", "CCSD(T) of a molecule or a capped cluster in a triple-zeta basis, with MP2 in a quadruple-zeta one, in PySCF, 3 runs (3 to 17 atoms): 6 to 158 s each on 8 vCPUs (AMD EPYC, Intel Xeon).", "CCSD(T) of a molecule or a capped cluster in a triple-zeta basis, with MP2 in a quadruple-zeta one, in PySCF, 5 runs (18 to 21 atoms): 167 to 597 s each on 16 vCPUs (AMD EPYC)."]}